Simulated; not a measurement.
{"formula": "Cr4Rh4Ir5", "space_group": "I4/m", "property": "Mössbauer parameters", "of": {"nucleus": "193Ir"}, "method": {"name": "r²SCAN", "program": "dft", "known_error": "These runs use the DFT code's usual PAW data, as the ground state did."}, "notes": ["The hyperfine field rests on the calculated magnetic order, leaves out its orbital and dipolar parts, which can be as large, and isn't given as a value. It has hardly been tested at this nucleus, and may be several times off.", "Spin–orbit coupling is left out, which can move the gradients at and beside Ir. In our tests it moved some heavy elements' by next to nothing, and Bi's in Bi₂Se₃ by over half.", "The gradients are those of the magnetic state, whose order, uneven filling of the orbitals or slight distortion can give a site a gradient or an asymmetry that the structure's symmetry forbids.", "The remaining notes are on the crystal's structure and ground state.", "r²SCAN puts the magnetic metals Cr, Fe and Co too low in energy beside many of their compounds, so one that has been made can seem unstable, most of all where that element is among its competing phases.", "r²SCAN can give a metal moments that are too large, or that the real one lacks, and can choose the wrong order."], "caution": "Some of these results are doubtful; see the notes after them.", "values": {"sites": {"Ir1": {"isomer_shift_mm_per_s": 0.77, "quadrupole_splitting_mm_per_s": -0.67, "Vzz_1e21_V_per_m2": -4.36, "asymmetry": 0, "Vzz_axis": "along c", "contact_hyperfine_field_T": null}, "Ir2": {"isomer_shift_mm_per_s": 0.93, "quadrupole_splitting_mm_per_s": 0.76, "Vzz_1e21_V_per_m2": 4.54, "asymmetry": 0.72, "Vzz_axis": "at right angles to c", "contact_hyperfine_field_T": null}}, "mean_isomer_shift_mm_per_s": 0.9}, "structure": {"cell": {"a": 9.681, "c": 3.8}, "sites": [["Cr", "8h", 0.1501, 0.2274, 0], ["Rh", "8h", 0.0809, 0.6158, 0], ["Ir", "2a", 0, 0, 0], ["Ir", "8h", 0.3068, 0.4583, 0]], "relaxed_in": "r²SCAN", "starting_structure": "a calculated one from the Alexandria database"}, "ground_state": {"method": "r²SCAN", "program": "dft", "energy_above_hull_meV_per_atom": 20, "magnetic_order": "antiferromagnetic"}, "notes_on_the_results": {"notes": ["The parameters are for atoms at rest. Velocities are for the γ ray of 73 keV. The splitting has the sign of eQVzz, for the ground level's tabulated quadrupole moment Q of +751 mb (Stone, IAEA, INDC(NDS)-0833, 2021). A site's number counts its element's sites in the structure's order.", "At Ir1 the calculation gives a contact hyperfine field of size 50.9 T.", "At Ir2, a coarser mesh of k-points changes the quadrupole splitting by 0.06 mm/s.", "At Ir2 the calculation gives a contact hyperfine field of size 44.4 T.", "By Löwdin's projections in the DFT code, Ir1's d orbitals hold 7.89 electrons, and dxy + dx²−y² − (dxz + dyz)/2 − dz² is +0.05, with z along the axis of Vzz; Ir2's d orbitals hold 7.88 electrons, and dxy + dx²−y² − (dxz + dyz)/2 − dz² is 0.00, with z along the axis of Vzz. These counts move charge from anions to cations, so they compare only between sites with like neighbours, and to about 0.03 electron. A positive imbalance makes Vzz more positive, but uneven p orbitals, which aren't counted, often outweigh it.", "The isomer shift is against Ir metal, from the density at the nucleus by a straight line that is fitted to the measured shifts of 7 sites. So few sites make the known error itself unsure, and five of them are complex ions, which we calculated in salts of our own choice."]}, "run_times": {"this_property": ["r²SCAN single point with electric field gradients (26 atoms, 288 k-points, spin-polarised): 1.9 min on 16 vCPUs (Intel Xeon).", "r²SCAN single point with electric field gradients on a coarser k-mesh as a check (26 atoms, 144 k-points, spin-polarised): 50 s on 16 vCPUs (Intel Xeon).", "r²SCAN single point (26 atoms, 252 k-points, spin-polarised): 90 s on 16 vCPUs (Intel Xeon).", "Together these used 68 vCPU-minutes."]}}